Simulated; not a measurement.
{"material": "Cu3SbS4", "space_group": "I-42m (121)", "method": "Plane-wave PAW DFT in our DFT code, on a perfect, fully ordered crystal, which may really be disordered, or stable only at another pressure or temperature. The main method, r²SCAN, relaxed it at 0 K within its space group, and searched its primitive cell for a lower electronic or magnetic state. Its Fermi surface is in r²SCAN, PBEsol, LAK (the meta-GGA of Lebeda, Aschebrock and Kümmel), HSE06 and r²SCAN with spin–orbit coupling, all from that structure and any moments, with no further search. Spin–orbit coupling is left out unless it's named. The interpolated bands were cut into sheets at a row of energies, for a thermal mean at 295 K, and Chambers's formula was summed over the electrons' semiclassical orbits on them, without magnetic breakdown. Except in any section on phonons, the scattering isn't calculated. Every state is assumed to have either the same mean free path λ or the same relaxation time, whose size then cancels from the weak-field Hall coefficient.", "definitions": "The Hall tensor R is that of E = (R B) × J, and is negative for electrons. Its mean is a third of its trace. The Hall density is 1/|eR|, from that mean, and counts the carriers only for a single round pocket. ρλ is the resistivity times an equal path, and its mean is that of the mean conductivity. The Hall mobility is the size of the mean R over the mean resistivity, so in an anisotropic metal it mixes directions. It's left out where the anisotropy is extreme, or puts it above the mobility for every choice of axes. The ballistic conductance is per area of the named plane. x lies along a, y in the plane of a and b, and z at right angles to both.", "tests": "Our tests, as shares of a Hall tensor's largest component (or of 0.5e-10 m³/C, if that is more), for assumed scattering: in the main method, finer meshes and sheets moved about 4,000 metals' tensors at 0 K by a median 0.3%, about one in 100 by over 10%, and the worst by 56%. Our own sum over the triangles stands in for the orbits where the usual sheets failed, where ρλ differs over tenfold between directions, or where the tensors at 0 and 295 K lie very far apart. In PBEsol, VASP with BoltzTraP2 repeated 131 cells of up to 8 atoms within a median 2.5% for equal paths and 5% for equal times, though a tenth were over about 20% off, and the worst 73%. The finer settings moved the mean transverse magnetoresistance at 100 T nm by a median 0.3% of itself and up to 20%, where it's over 0.001%. HSE06's k-mesh is twice as coarse as the others', and neither it nor the phonons' meshes were tested.", "lab_check": "Our Hall coefficients missed their lab check, which was fixed beforehand for equal paths. In 15 nonmagnetic compounds at room temperature, two of them silicides and none an aluminide, the main method's differed from the measured ones by a median 59%, with one sign wrong, and 5 of 14 elements' signs were wrong too. For equal times the compounds' differed by 57%, with no sign wrong. With the phonons' own scattering they differed by 39%, with no sign wrong, in the 14 that gave a value. Most of the measurements are of films or were read off figures, and three doubtful ones were left out. Other studies of three of our worst misses, which we looked for only afterwards, differ from those used by up to tenfold and lie nearer to ours, so these figures may overstate our errors up to twofold.", "doubts": ["Some of these results are doubtful; see the notes after them."], "with_the_phonons'_scattering": "Its phonons weren't calculated, so its stability is unchecked too.", "Hall_coefficient_at_295_K_for_assumed_scattering_1e-10_m3_C": {"r²SCAN": {"equal_mean_free_paths": {"field along a": 28.8, "field along c": -3.09, "mean": 18.2}, "equal_relaxation_times": {"field along a": -29.6, "field along c": -65.5, "mean": -41.6}}, "PBEsol": {"equal_mean_free_paths": {"field along a": 20.3, "field along c": -0.186, "mean": 13.5}, "equal_relaxation_times": {"field along a": -0.486, "field along c": -20.1, "mean": -7.04}}, "LAK": {"equal_mean_free_paths": {"field along a": 25.5, "field along c": -46.9, "mean": 1.39}, "equal_relaxation_times": {"field along a": -115.0, "field along c": -191.0, "mean": -141.0}}, "r²SCAN with spin–orbit coupling": {"equal_mean_free_paths": {"field along a": 22.8, "field along c": -9.05, "mean": 12.2}, "equal_relaxation_times": {"field along a": -40.0, "field along c": -75.0, "mean": -51.7}}}, "no_result": {"HSE06": "It has a gap, or at least no Fermi surface that could be resolved at 0 K."}, "its_mean_for_equal_paths": {"sign": "All 4 methods with a value have it positive, though they share that assumption.", "range_across_methods_1e-10_m3_C": 16.8, "as_percent_of_their_mean_size": 150.0, "equal_times_give_the_opposite_sign_in": ["r²SCAN", "PBEsol", "LAK", "r²SCAN with spin–orbit coupling"]}, "by_band_in_r²SCAN_for_equal_paths": {"about": "The bands near the Fermi level, upwards in energy, but for those with next to no part. Two that a screw axis sticks together on a face of the zone count as one.", "bands": [{"percent_of_the_conductivity": 12.8, "part_of_the_mean_Hall_coefficient_1e-10_m3_C": 24.3}, {"percent_of_the_conductivity": 42.6, "part_of_the_mean_Hall_coefficient_1e-10_m3_C": 53.0}, {"percent_of_the_conductivity": 44.7, "part_of_the_mean_Hall_coefficient_1e-10_m3_C": -59.1}]}, "magnetoresistance": {"about": "The rise of the resistivity in a field, in % and to no finer than 0.001, for equal paths. It depends only on the field times the path. A mean is over fields and currents along x, y and z. These values have no lab check.", "transverse_mean": {"r²SCAN": {"100 T nm": 3.4, "1000 T nm": 120.0}, "PBEsol": {"100 T nm": 2.5, "1000 T nm": 88.0}, "LAK": {"100 T nm": 4.4, "1000 T nm": 160.0}, "r²SCAN with spin–orbit coupling": {"100 T nm": 3.0, "1000 T nm": 120.0}}, "longitudinal_mean": {"r²SCAN": {"100 T nm": 2.4, "1000 T nm": 26.0}, "PBEsol": {"100 T nm": 2.0, "1000 T nm": 27.0}, "LAK": {"100 T nm": 2.7, "1000 T nm": 24.0}, "r²SCAN with spin–orbit coupling": {"100 T nm": 1.8, "1000 T nm": 22.0}}, "in_r²SCAN_at_100_T_nm": {"field along x": {"current along x": 2.2, "current along y": 3.1, "current along z": 3.7}, "field along y": {"current along x": 3.1, "current along y": 2.2, "current along z": 3.7}, "field along z": {"current along x": 3.3, "current along y": 3.3, "current along z": 2.7}}}, "Fermi_surface": {"r²SCAN": {"rho_lambda_1e-16_ohm_m2": {"along a": 120.0, "along c": 147.0, "mean": 128.0}, "mean_speed_1e5_m_s": 2.51, "ballistic_conductance_1e15_S_m2": {"(001)": 0.0531, "(100)": 0.0608, "(110)": 0.0618, "(101)": 0.0597, "(111)": 0.0605}}, "PBEsol": {"rho_lambda_1e-16_ohm_m2": {"along a": 66.3, "along c": 86.3, "mean": 71.9}, "mean_speed_1e5_m_s": 2.85, "ballistic_conductance_1e15_S_m2": {"(001)": 0.0924, "(100)": 0.109, "(110)": 0.111, "(101)": 0.106, "(111)": 0.108}}, "LAK": {"rho_lambda_1e-16_ohm_m2": {"along a": 235.0, "along c": 290.0, "mean": 251.0}, "mean_speed_1e5_m_s": 2.11, "ballistic_conductance_1e15_S_m2": {"(001)": 0.0269, "(100)": 0.0308, "(110)": 0.0314, "(101)": 0.0303, "(111)": 0.0308}}, "r²SCAN with spin–orbit coupling": {"rho_lambda_1e-16_ohm_m2": {"along a": 123.0, "along c": 152.0, "mean": 131.0}, "mean_speed_1e5_m_s": 2.48, "ballistic_conductance_1e15_S_m2": {"(001)": 0.051, "(100)": 0.0586, "(110)": 0.0602, "(101)": 0.058, "(111)": 0.0594}}}, "at_0_K": {"Hall_coefficient_1e-10_m3_C": {"r²SCAN": {"equal_mean_free_paths": {"field along a": 41.1, "field along c": 10.9, "mean": 31.0}, "equal_relaxation_times": {"field along a": -39.0, "field along c": -76.7, "mean": -51.6}}, "PBEsol": {"equal_mean_free_paths": {"field along a": 18.4, "field along c": 3.27, "mean": 13.4}, "equal_relaxation_times": {"field along a": -2.51, "field along c": -22.0, "mean": -8.99}}, "LAK": {"equal_mean_free_paths": {"field along a": 122.0, "field along c": 33.9, "mean": 92.9}, "equal_relaxation_times": {"field along a": -194.0, "field along c": -297.0, "mean": -228.0}}, "HSE06": "It has a gap, or at least no Fermi surface that could be resolved at 0 K.", "r²SCAN with spin–orbit coupling": {"equal_mean_free_paths": {"field along a": 35.5, "field along c": 5.05, "mean": 25.4}, "equal_relaxation_times": {"field along a": -55.6, "field along c": -91.5, "mean": -67.6}}}, "largest_change_of_a_component_with_finer_meshes_and_sheets_in_r²SCAN": {"equal_mean_free_paths": {"1e-10_m3_C": 0.12, "percent_of_the_largest_component": 0.3}, "equal_relaxation_times": {"1e-10_m3_C": 0.094, "percent_of_the_largest_component": 0.1}}}, "copper_calculated_likewise": {"Hall_coefficient_at_295_K_1e-10_m3_C": {"with_the_phonons'_scattering": {"r²SCAN": -0.399, "PBEsol": -0.389, "RPBE": -0.477}, "equal_mean_free_paths": {"r²SCAN": -0.357, "PBEsol": -0.358, "LAK": -0.35, "HSE06": -0.375}, "equal_relaxation_times": {"r²SCAN": -0.452, "PBEsol": -0.453, "LAK": -0.444, "HSE06": -0.472}}, "transverse_magnetoresistance_at_100_T_nm_percent": {"r²SCAN": 0.027, "PBEsol": 0.027, "LAK": 0.027, "HSE06": 0.028}}, "structure_in_r²SCAN": {"conventional_cell": {"lengths_A": [5.3711, 5.3711, 10.7373], "angles_deg": [90.0, 90.0, 90.0]}, "primitive_vectors_A": [[-2.6856, 2.6856, 5.3686], [2.6856, -2.6856, 5.3686], [2.6856, 2.6856, -5.3686]], "fractional_sites": [["Cu", 0.0, 0.0, 0.0], ["Cu", 0.75, 0.25, 0.5], ["Cu", 0.25, 0.75, 0.5], ["Sb", 0.5, 0.5, 0.0], ["S", 0.3697, 0.3697, 0.4758], ["S", 0.8939, 0.8939, 0.5242], ["S", 0.6303, 0.1061, 0.0], ["S", 0.1061, 0.6303, 0.0]]}, "notes_on_the_results": {"doubts": ["In LAK its Fermi surface is small, so a slight shift of its bands or slight doping could change these values greatly.", "It has a gap, or nearly one, in HSE06, so it may be no metal. A hybrid's coarse mesh can open a false gap.", "The mean Hall coefficient's sign depends on the scattering: r²SCAN's for equal paths is the opposite of that for equal times, and so may be wrong.", "In r²SCAN its bands' parts of the mean Hall coefficient for equal paths nearly cancel, so unequal scattering could change even its sign."]}, "run_times": ["r²SCAN relaxation of the crystal, with a search for lower electronic states, in our DFT code (8 atoms): 661 s on 32 vCPUs (Intel Xeon).", "r²SCAN Fermi sheets at 295 K, with their orbits in a magnetic field, in our DFT code (8 atoms): 132 s on 16 vCPUs (Intel Xeon).", "r²SCAN Fermi sheets at 0 K, with their orbits in a magnetic field, in our DFT code, 2 runs (8 atoms): 30 to 99 s each on 16 vCPUs (Intel Xeon).", "PBEsol Fermi sheets at 295 K, with their orbits in a magnetic field, in our DFT code (8 atoms): 95 s on 16 vCPUs (Intel Xeon).", "PBEsol Fermi sheets at 0 K, with their orbits in a magnetic field, in our DFT code (8 atoms): 53 s on 16 vCPUs (Intel Xeon).", "LAK Fermi sheets at 295 K, with their orbits in a magnetic field, in our DFT code (8 atoms): 89 s on 16 vCPUs (AMD EPYC).", "LAK Fermi sheets at 0 K, with their orbits in a magnetic field, in our DFT code (8 atoms): 54 s on 16 vCPUs (Intel Xeon).", "HSE06 Fermi sheets at 295 K, with their orbits in a magnetic field, in our DFT code (8 atoms): 234 s on 16 vCPUs (Intel Xeon).", "HSE06 Fermi sheets at 0 K, with their orbits in a magnetic field, in our DFT code (8 atoms): 196 s on 16 vCPUs (Intel Xeon).", "r²SCAN with spin–orbit coupling Fermi sheets at 295 K, with their orbits in a magnetic field, in our DFT code (8 atoms): 327 s on 16 vCPUs (Intel Xeon).", "r²SCAN with spin–orbit coupling Fermi sheets at 0 K, with their orbits in a magnetic field, in our DFT code (8 atoms): 262 s on 16 vCPUs (Intel Xeon)."]}